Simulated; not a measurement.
{"formula": "Tl3Cu3Ta2S8", "space_group": "C2", "property": "piezoelectric response", "method": {"name": "r²SCAN+rVV10, from the Berry phases and stresses of strained cells, the Born charges and the vibrations at Γ, at 0 K, with the response to a field in r²SCAN", "program": "dft", "known_error": "In our tests of r²SCAN on three crystals like wurtzite, d₃₃ was 2 to 20% from the measured one, and a soft crystal's coefficients, or those whose electrons' and atoms' parts largely cancel, can be much further off."}, "notes": ["The coefficients are the independent ones of one domain, in Voigt's notation, with x along a and y in the plane of a and b. e is for a held strain, and d for a free crystal. Both change sign in the inverted crystal.", "The values leave out spin–orbit coupling.", "The remaining notes are on the crystal's structure and ground state.", "r²SCAN+rVV10 puts Cu's and Ag's filled d levels too high, so such a compound's gap is typically 0.6 to 1.1 eV too narrow, and can close.", "With spin–orbit coupling a gap in r²SCAN+rVV10 is usually too narrow, so it needn't be nearer the real one than the gap without."], "caution": "Some of these results are doubtful; see the notes after them.", "values": {"largest_longitudinal_e_C_per_m2": 0.11, "largest_longitudinal_d_pC_per_N": 5.7, "largest_shear_d_pC_per_N": 16.5, "size_of_hydrostatic_d_pC_per_N": 2.9, "largest_longitudinal_g_mV_m_per_N": 38.6, "largest_thickness_coupling_k2_percent": 0.2, "largest_shear_thickness_coupling_k2_percent": 0.8, "largest_clamped_film_e31f_C_per_m2": 0.23, "largest_harvesting_figure_GPa": 0.34, "e_C_per_m2": {"e14": 0.01, "e16": -0.11, "e21": -0.07, "e22": 0.04, "e23": 0.23, "e25": -0.03, "e34": -0.06, "e36": 0.05}, "d_pC_per_N": null, "elastic_constants_GPa": {"C11": 33.8, "C12": 12.1, "C13": 14.3, "C22": 93.9, "C23": 19.1, "C33": 35.8, "C44": 5.9, "C55": 12.0, "C66": 13.8, "C15": -0.7, "C25": -1.7, "C35": 2.6, "C46": -0.9}}, "structure": {"cell": {"a": 19.234, "b": 5.514, "c": 7.237, "beta": 96.31}, "sites": [["Tl", "2a", 0, 0, 0], ["Tl", "4c", 0.1785, 0.5091, 0.2071], ["Cu", "2b", 0, 0.747, 0.5], ["Cu", "4c", 0.1263, 0.2452, 0.6808], ["Ta", "4c", 0.1317, 0.7449, 0.6911], ["S", "4c", 0.0383, 0.5094, 0.7564], ["S", "4c", 0.0945, 0.9798, 0.436], ["S", "4c", 0.1663, 1.0016, 0.9319], ["S", "4c", 0.2191, 0.4918, 0.6293]], "relaxed_in": "r²SCAN+rVV10", "starting_structure": "a calculated one from the Materials Project"}, "ground_state": {"method": "r²SCAN+rVV10", "program": "dft", "energy_above_hull_meV_per_atom": 0, "magnetic_order": "none"}, "notes_on_the_results": {"notes": ["Strain coefficients, for a free crystal, as calculated but too unsure to count: d₁₄ = −0.2, d₁₆ = −8.2, d₂₁ = −6.0, d₂₂ = −0.9, d₂₃ = 9.8, d₂₅ = −5.0, d₃₄ = −10.1 and d₃₆ = 2.9 pC/N.", "The longitudinal e is largest in size along (x, y, z) = (0.84, 0.55, −0.05), at −0.11 C/m². Of that, +0.23 comes from the electrons with the atoms held, and −0.34 from the atoms' shifts, to which the vibration at 32 cm⁻¹ (80% Tl and 10% Ta, by kinetic energy) gives −0.20.", "A plate's most nearly longitudinal thickness vibration has a coupling k² of up to 0.2%, with the plate's normal along (x, y, z) = (0.91, 0.42, 0.00). Along it, the static permittivity with the cell held is 16.4, and the stiffness against stretching is 37 GPa. A shear thickness vibration's k² is up to 0.8%, with the normal along (x, y, z) = (−0.75, 0.00, 0.66). Its motion is along (x, y, z) = (0.00, 1.00, 0.00), with an e of 0.12 C/m² in size and a stiffness at zero field of 11.3 GPa. The static permittivity along that normal is 17.2.", "In a film that its substrate holds in the plane, the transverse coefficient e₃₁,f, which is the charge on its faces for a stretch in the plane, is up to 0.23 C/m² in size, with the film's normal along (x, y, z) = (0.34, 0.94, 0.00). With that normal, e₃₁,f is +0.23 C/m² for a stretch along (x, y, z) = (−0.08, 0.03, 1.00), against −0.03 for one across that. Of the +0.23, −0.24 comes from the electrons with the atoms held, and +0.47 from the atoms' shifts, to which the vibration at 28 cm⁻¹ (83% Tl, by kinetic energy) gives +0.31. The harvesting figure e₃₁,f²/ε is up to 0.34 GPa, with the normal along (x, y, z) = (0.39, 0.92, 0.00), where the film's relative permittivity is 18.1.", "The strain coefficients d are too unsure to count one by one, since together they would change by more than a quarter with C₁₁, C₂₂, … C₆₆ each 1 GPa stiffer and the vibrations stiffer by their likely error. Most of that change comes from the vibrations, the lowest of which is at 23 cm⁻¹. The largest longitudinal d is less sensitive, and is 5.7 pC/N in size, with the field along (x, y, z) = (0.80, 0.60, 0.07). A plate's largest voltage coefficient g is less sensitive, and is 38.6 mV m/N in size, with the field along (x, y, z) = (0.81, 0.57, 0.14). The largest shear coefficient is less sensitive, and is 16.5 pC/N in size, with the field along b. The hydrostatic coefficient, which is the polarisation that an equal pressure on all sides gives, is less sensitive, and is 2.9 pC/N in size. For a field along the polar axis, in whichever sense gives the larger result, the least of the three principal strain coefficients is −6.4 pC/N."]}, "run_times": {"this_property": ["r²SCAN+rVV10 finite-difference Γ-point phonons with their ground state (16 atoms, 48 k-points): 3.0 min on 16 vCPUs (AMD EPYC).", "r²SCAN DFPT permittivity and Born charges with their ground state (16 atoms, 48 k-points, further k-points of its own for the field's response): 37 s on 16 vCPUs (AMD EPYC).", "r²SCAN+rVV10 single point with Berry-phase polarisation, 9 runs (16 atoms, 100 k-points): 10 to 23 s each on 16 vCPUs, summing to 2.4 min.", "Together these used 96 vCPU-minutes."]}}